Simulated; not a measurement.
{"property": "charge levels of a point defect", "host": "4H-SiC", "formula": "SiC", "space_group": "P6_3mc", "defect": "N on a site of C", "symbol": "N_C", "method": "The defects' values and the gaps are calculated by DFT, and not measured. The main ones are the hybrid HSE06's, with r²SCAN's beside them where those were obtained. The program is the DFT code, a plane-wave PAW code, at 420 eV, with one mean-value k-point in each supercell. In every functional the cell is held at r²SCAN's lattice, and the host's sites and the distances between them are r²SCAN's. At each charge r²SCAN relaxed many starts in the small cell (sites, bonds made or broken, spins and random moves), and the best of those in the main cell. HSE06 then relaxed the best few at the charges that might be stable, with further starts where a carrier might settle on one atom. In the main cell the lowest states' energies add r²SCAN's change from that k-point to a 2×2×2 mesh. Charged cells have Kumagai and Oba's correction (Phys. Rev. B 89, 195205), by our own code, with the static permittivity. Band edges are the perfect crystal's in the same functional, a hybrid's from a coarse mesh plus r²SCAN's change to a fine one, and they aren't shifted to the measured gap. As a check of the size, r²SCAN's lowest structures were relaxed again in the large cell. There is no spin–orbit coupling, dispersion term or vibrational energy. Each run's spin is collinear and fixed. Open shells with no net spin were tried only on dangling bonds in a covalent crystal, or where some moments had turned over by themselves. Holes on separate anions were mostly tried only with parallel spins, so their net spin is undecided.", "known_error": "Against 60 measured levels of pairs, most of them in Si and none a deep one in an oxide, this method's HSE06 missed by 0.09 eV on average and by at most 0.42, so close levels or spins may be in the wrong order, and 14 of the 60 came out metastable or at or beyond a band's edge. Against 18 measured binding energies HSE06 missed by 0.21 eV on average and by at most 0.74, nearly always binding too strongly. Other functionals' values weren't checked against measurements. Levels in wide-gap oxides and nitrides are probably less sure, since they move with the share of exact exchange. The large cell moved about 95% of r²SCAN's levels and bindings by 0.09 eV or less, though it tends to move a layered host's further. Searching 61 defects again, with three times the random moves, found a lower state in HSE06 for 5 of them, by 0.2 to 0.5 eV, and at 7 of 183 stable charges.", "definitions": "Each charge has the lowest sites, shape and spin that were found for it, so a level may join states on unlike sites. Levels are thermodynamic. Stable charges, structures and unlabelled values are HSE06's. A level at or just beyond an edge is of a localised state, and may lie inside the real gap, above all where HSE06's is too narrow. Another functional's values are for the same charges, from its own valence band, and may lie outside its own gap. They're left out where no such state was obtained in it, or its lowest isn't counted. A state isn't counted if a carrier has over 30% of its weight spread on the far half of the atoms, so shallow, hydrogen-like levels are missing, and such a donor or acceptor shows as charged across the gap. Nor is one in which the host breaks down at an extreme charge, by joining its anions with more holes than the parts bring or by further atoms leaving their sites, though most that have a milder charge's shape do count, as do most pairs with v_O at +2. Such states weren't searched in full. A state's energy is its cell's less the perfect cell's, with its electrons exchanged at the valence band's top and no reservoir for its atoms. Its nearest atoms are in Å from its middle. An atom's moment is the spin in its share of the cell, which can be a neighbour's dangling bond's. A small v is a vacancy.", "notes_with_values_in_HSE06_unless_they_name_another_method": [], "band_gap_eV": {"HSE06": 3.14, "r2SCAN": 2.6}, "stable_charges_in_HSE06": [1], "charge_transition_levels": [], "states": [{"method": "HSE06, with r²SCAN's change to the finer mesh in its energy", "charge": 1, "stable_for_fermi_levels_eV": [0.0, 3.14], "net_spin_μB": 0, "structure": "One N lies on a 4-fold site of C, with 4 Si at 1.91 to 1.92 Å.", "energy_eV": {"HSE06": -135.555}, "of_which_Kumagai_Oba_correction_eV": 0.172, "nearest_atoms": ["N 0.00 0.00 0.00", "Si 0.00 -1.80 0.63", "Si -1.56 0.90 0.63", "Si 1.56 0.90 0.63", "Si 0.00 0.00 -1.92"], "next_state_found": {"method": "HSE06, with r²SCAN's change to the finer mesh in its energy", "higher_by_eV": {"HSE06": 0.06}, "net_spin_μB": 0, "structure": "One N lies on a 4-fold site of C, with 4 Si at 1.90 to 1.91 Å."}}], "search": {"charges_tried": [-1, 0, 1, 2, 3], "r2SCAN_relaxations_in_the_small_cell": 214, "r2SCAN_relaxations_in_the_main_cell": 8, "HSE06_relaxations": 3}, "host_crystal": {"lattice": "relaxed in r²SCAN", "primitive_cell_Å": ["3.0775 0.0000 0.0000", "-1.5388 2.6652 0.0000", "0.0000 0.0000 10.0765"], "atoms_Å": ["Si 0.0000 0.0000 10.0762", "Si 0.0000 0.0000 5.0380", "Si 0.0000 1.7768 2.5194", "Si 1.5388 0.8884 7.5577", "C 0.0000 0.0000 1.8885", "C 0.0000 0.0000 6.9268", "C 0.0000 1.7768 4.4143", "C 1.5388 0.8884 9.4526"], "static_permittivity_in_r2SCAN_xx_yy_zz": [9.7, 9.7, 10.4], "supercells": {"small": {"atoms": 96, "nearest_image_Å": 10.7}, "main": {"atoms": 160, "nearest_image_Å": 12.3, "matrix": [[0, 4, 0], [2, -1, -1], [-5, -2, 0]], "k_point": [0.188, 0.145, 0.25]}, "large": {"atoms": 320, "nearest_image_Å": 15.9}}}, "run_times": ["search of many r²SCAN relaxations, four at a time, in the small cell, 5 runs (96 atoms): 261 to 665 s each on 16 vCPUs (AMD EPYC).", "r²SCAN relaxation, in the main cell, 9 runs: 28 to 71 s each on 8 vCPUs (AMD EPYC).", "HSE06 band edges, in the primitive cell (8 atoms): 8 s on 32 vCPUs (AMD EPYC).", "r²SCAN band edges, in the primitive cell, 2 runs (8 atoms): 6 to 10 s each on 32 vCPUs (AMD EPYC).", "HSE06 relaxation, in the main cell, 4 runs: 5 to 8 s each on one H100.", "r²SCAN single point, in the main cell on 2×2×2 k-points, 7 runs: 31 to 91 s each on 16 vCPUs (AMD EPYC).", "r²SCAN single point, in the main cell, 3 runs: 22 to 37 s each on 8 vCPUs (AMD EPYC).", "r²SCAN relaxation, in the large cell: 31 s on 32 vCPUs (AMD EPYC).", "r²SCAN relaxation, in the large cell, 2 runs: 4 to 6 s each on one H100."]}